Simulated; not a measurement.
{"formula": "UZr2Se6", "space_group": "P-31m", "property": "electric field gradients and quadrupole couplings", "method": {"name": "r²SCAN+rVV10", "program": "dft", "known_error": "In our tests on 74 crystals, none a known magnet or with a U, 83 quadrupole couplings lay typically 10% from the measured ones, but small ones can be far off, and in four salts with nearly degenerate d orbitals Fe's Mössbauer splittings were mostly 1.6 to 3 times too large."}, "notes": ["The gradients are for atoms at rest. Vzz is the tensor's principal value of largest size. A coupling is the size of eQVzz/h, for the isotope's tabulated quadrupole moment Q (Stone, IAEA, INDC(NDS)-0833, 2021).", "Spin–orbit coupling is left out, which can move the gradients at and beside U. In our tests it moved some heavy elements' by next to nothing, and Bi's in Bi₂Se₃ by over half.", "The remaining notes are on the crystal's structure and ground state.", "A partly filled 5f shell has several states in r²SCAN, and a calculation can end in one that is up to 0.1 eV per atom above the lowest, with another gap and another ranking of the magnetic orders.", "The ground state's moments on uranium are the spins alone, without the orbital moments that spin–orbit coupling brings. The real moments on uranium, and their order, may be quite different, or they may vanish.", "r²SCAN puts the filled 5f levels of uranium too high and the empty ones too low, so the real gap may be much wider than r²SCAN's.", "r²SCAN+rVV10 can choose the wrong magnetic order, or give one to a crystal that really has none."], "caution": "The crystal's structure or ground state is in some doubt; see the notes after the results.", "structure": {"cell": {"a": 6.794, "c": 6.157}, "sites": [["U", "1a", 0, 0, 0], ["Zr", "2c", "1/3", "2/3", 0], ["Se", "6k", 0.3464, 0, 0.2503]], "relaxed_in": "r²SCAN+rVV10", "starting_structure": "a calculated one from the Alexandria database"}, "values": {"sites": {"U": {"Vzz_1e21_V_per_m2": null}, "Zr": {"Vzz_1e21_V_per_m2": -0.4, "asymmetry": 0.77, "Vzz_axis": "at 49° to its shortest bond (to Se)", "isotope": "91Zr", "quadrupole_coupling_size_MHz": 1.7, "highest_NQR_line_MHz": 0.468}, "Se": {"Vzz_1e21_V_per_m2": -3.15, "asymmetry": 0.03}}}, "ground_state": {"method": "r²SCAN+rVV10", "program": "dft", "energy_above_hull_meV_per_atom": 35, "magnetic_order": "antiferromagnetic"}, "notes_on_the_results": {"notes": ["In 10²¹ V/m², Vzz comes out as +11.0 (asymmetry 0.26) at U. That isn't given as a value, since the f shell may be partly filled, and this calculation can't be relied on for which of its orbitals are filled.", "The gradients are those of the magnetic state, whose order, uneven filling of the orbitals or slight distortion can give a site a gradient or an asymmetry that the structure's symmetry forbids. Where it makes a site's atoms differ, the largest is given. Vzz runs from −3.15 to −2.97 at Se. An NQR line leaves out the hyperfine field of that order, which would split it.", "The remaining notes are on the crystal's structure and ground state.", "A distortion to a lower symmetry strains the crystal by up to 0.4% and shifts atoms by up to 0.03 Å, which is averaged out in the structure that is given.", "The ground state's band edges weren't searched for again with spin–orbit coupling, so its gap with that may be too wide."]}, "run_times": {"this_property": ["r²SCAN+rVV10 single point with electric field gradients (18 atoms, 72 k-points, spin-polarised): 22 min on 16 vCPUs (Intel Xeon)."]}}